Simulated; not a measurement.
{"material": "amorphous Al₆₅Ca₁₉Si₁₆ oxynitride with 38% N", "nominal_atomic_percent": {"Al": 28.92, "Ca": 8.45, "N": 21.1, "O": 34.42, "Si": 7.12}, "how_its_cells_were_made": "The learned potential PET-MAD-S 1.6 cooled 6 melts of about 100 atoms (starting temperature 3500 to 4000 K) at 76 to 88 K/ps, with its pressure corrected to DFT's, to 45% of their starting temperature, and then to 300 K in a few ps. VASP, in r²SCAN+rVV10 without spin, then relaxed each glass's atoms and volume at 0 K. Springs kept the hot anions from pairing. So fast a quench leaves more disorder than a real glass has, and the composition may really crystallise or unmix.", "cell": "Number 1 of 6. One cell's values scatter about the glass's.", "atoms_in_the_cell": {"Al": 29, "Ca": 8, "N": 21, "O": 34, "Si": 7}, "structure": {"method": "A learned potential's quench, last relaxed in r²SCAN+rVV10 by our DFT code.", "cubic_cell_side_angstrom": 10.606, "positions_angstrom": {"Al": [[0.96, 10.47, 1.06], [8.41, 6.49, 3.22], [5.36, 0.82, 7.32], [7.03, 5.11, 0.22], [9.5, 5.98, 8.42], [1.18, 8.6, 7.54], [0.09, 0.6, 9.18], [3.48, 9.14, 2.1], [0.56, 3.34, 6.97], [10.34, 8.2, 4.74], [9.1, 9.45, 7.24], [8.4, 1.81, 7.38], [1.62, 4.43, 1.15], [3.23, 10.06, 9.46], [1.07, 5.49, 4.0], [10.29, 3.27, 9.53], [0.97, 2.4, 3.37], [6.02, 3.55, 8.47], [3.52, 4.23, 3.67], [8.85, 8.93, 10.46], [3.29, 1.07, 4.42], [9.2, 3.53, 1.88], [1.09, 6.22, 6.8], [9.47, 5.86, 0.68], [4.24, 6.04, 1.24], [5.64, 8.49, 0.57], [7.96, 9.31, 2.62], [3.0, 7.25, 5.41], [3.12, 2.09, 1.59]], "Ca": [[1.48, 7.51, 10.27], [2.97, 2.68, 8.95], [5.7, 9.71, 4.82], [9.13, 0.8, 4.45], [6.2, 1.94, 2.6], [5.46, 6.51, 3.83], [4.5, 6.6, 8.47], [8.68, 4.08, 5.17]], "N": [[4.71, 1.24, 5.64], [8.94, 8.16, 5.92], [1.67, 4.06, 2.98], [2.91, 6.05, 6.83], [4.53, 4.09, 5.33], [1.29, 7.99, 5.77], [4.6, 7.71, 1.88], [1.61, 8.86, 1.73], [4.3, 9.91, 0.43], [10.43, 4.21, 0.57], [4.48, 4.3, 8.16], [9.93, 7.62, 0.78], [6.89, 3.49, 10.02], [9.01, 1.86, 9.2], [6.57, 2.4, 7.16], [0.32, 7.09, 8.24], [9.82, 9.35, 3.18], [4.36, 0.82, 8.86], [10.39, 6.77, 3.4], [8.18, 5.16, 1.89], [8.25, 8.89, 8.74]], "O": [[6.72, 0.76, 10.28], [8.44, 5.85, 9.85], [1.57, 1.46, 4.69], [2.55, 5.85, 0.64], [7.4, 9.03, 0.91], [3.76, 10.29, 3.42], [2.76, 6.05, 4.1], [5.66, 8.33, 9.38], [7.31, 7.83, 3.21], [4.63, 4.83, 2.44], [8.5, 0.3, 6.53], [4.71, 1.85, 0.87], [3.74, 2.4, 3.23], [10.03, 10.32, 0.09], [5.55, 5.98, 0.02], [4.53, 7.95, 5.19], [1.47, 1.31, 1.96], [6.6, 7.34, 7.13], [9.67, 2.59, 6.4], [8.23, 2.19, 1.28], [2.65, 8.68, 8.56], [8.46, 5.6, 7.07], [0.8, 2.18, 8.61], [9.82, 2.81, 3.37], [1.73, 0.21, 10.05], [7.63, 6.01, 4.8], [7.23, 0.08, 3.37], [0.13, 10.01, 7.83], [2.51, 3.17, 0.4], [6.08, 9.84, 7.22], [0.42, 4.97, 5.64], [6.87, 2.84, 4.52], [10.49, 4.47, 8.27], [2.3, 3.42, 6.86]], "Si": [[7.73, 2.06, 10.33], [0.09, 8.18, 2.23], [6.68, 8.67, 8.18], [7.91, 6.87, 6.21], [5.63, 2.73, 5.58], [5.09, 0.69, 10.41], [3.58, 4.48, 6.73]]}}, "density": {"method": "The volume that VASP's r²SCAN+rVV10 gave after the learned potential's quench.", "known_error": "It was 4% from the measured density (root mean square) in 45 oxide glasses and dense films.", "g_per_cm3": 2.98}, "thermal_conductivity": {"method": "Calculated by the harmonic theory of Allen and Feldman, in r²SCAN+rVV10 without spin, by our plane-wave PAW DFT code. That relaxed the cell's atoms again at its volume, to 0.003 eV/Å, and found its force constants by perturbation theory, at 500 eV and Γ. They were interpolated to 4×4×4 wavevectors, with the long-ranged forces of the Born charges. A mode's diffusivity sums its couplings to the others by the heat flux, and we gave that sum's delta function a Gaussian's standard deviation of 1.5 meV, which is four spacings of the lower half of the modes. The modes have Bose–Einstein statistics, and the structure is frozen at every temperature. Anharmonicity, the long free paths of sound waves, any electrons' heat and a film's interfaces are left out.", "known_error": "It usually reads low, and it failed its check on films. For about 55 bulk oxide glasses at room temperature, it gave a median 0.8 of the measured value, and 0.65 to 1.1 for eight in ten. About a quarter of those were measured as diffusivities, which we multiplied by our own heat capacities. For 19 oxide and nitride films the median was 0.8 too, but that range was 0.5 to 1.6, and it predicted the changes between one laboratory's films no better than assuming none. In–Zn and In–Ga–Zn oxides read 0.45 to 0.75, and no oxide of Hf or Zr could be checked. Other temperatures are nearly unchecked, and the cold values can be much lower still, as Si₃N₄'s was at 100 K.", "at_300_k_w_per_m_k": 1.13, "along_x_y_and_z_at_300_k_w_per_m_k": [1.2, 1.06, 1.13], "by_temperature_w_per_m_k": {"100 K": 0.484, "150 K": 0.73, "200 K": 0.909, "250 K": 1.04, "300 K": 1.13, "400 K": 1.25, "500 K": 1.32, "600 K": 1.36}}, "dielectric_response": {"method": "Perturbation theory in r²SCAN+rVV10 by our DFT code, on a shifted 2×2×2 mesh, with the ions' part from the harmonic modes at Γ. One soft mode can dominate that part in a cell.", "known_error": "These weren't themselves checked against measurements. In 356 oxide cells both constants were a median 2% above those of a method in VASP, whose static constant erred by about 25% against measured oxides. That one was 1.6 to 1.8 times too high for five of nine films with much La or Zr, and only 0.4 to 0.6 of the four highest measured constants, those of Nb₂O₅, SrTa₂O₆, LaLuO₃ and a bismuth borate.", "electronic_dielectric_constant": 3.31, "static_dielectric_constant": 8.8, "mean_born_charges_e": {"Al": 2.59, "Ca": 2.39, "N": -2.28, "O": -1.97, "Si": 2.95}}, "run_times": ["r²SCAN+rVV10 relaxation, perturbation theory with a field and Allen–Feldman sums in our DFT code (99 atoms): 374 s on 16 vCPUs (AMD EPYC)."]}